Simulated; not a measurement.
{"formula": "Se", "space_group": "Cc", "property": "effective masses", "method": {"name": "r²SCAN+rVV10 without spin–orbit coupling or phonons, as the bare bands' conductivity masses, averaged over each edge's carriers at 300 K", "program": "The DFT code and BoltzTraP2 26.3.1", "known_error": "In our tests against HSE06 with spin–orbit coupling, r²SCAN's mean masses were 8% off for the electrons of 12 semiconductors and 13% off for the holes of nine, which were mostly too light."}, "notes": ["A carrier's mass is the harmonic mean over directions.", "The distance to the next band is the least at one k-point, among the states within 0.1 eV of the edge.", "Coordinates of k are in the reciprocal axes of the conventional cell.", "The remaining notes are on the crystal's structure and ground state.", "The gap in r²SCAN+rVV10 is typically 20 to 30% too narrow, by our tests."], "caution": "The crystal's structure or ground state is in some doubt; see the notes after the results.", "structure": {"cell": {"a": 8.523, "b": 14.423, "c": 6.378, "beta": 117.86}, "sites": [["Se", "4a", 0, 0.0382, 0], ["Se", "4a", 0.1566, 0.3509, 0.5847], ["Se", "4a", 0.1597, 0.0768, 0.393], ["Se", "4a", 0.2863, 0.3065, 0.984], ["Se", "4a", 0.3543, 0.1493, -0.007]], "relaxed_in": "r²SCAN+rVV10", "starting_structure": "a calculated one from the Open Quantum Materials Database"}, "values": {"electron_mass_mₑ": 1.1, "electron_masses_by_direction_mₑ": {"at 11° from the normal to the bc plane": 0.65, "at 11° from c": 1.0, "along b": 5.7}, "electron_density_of_states_mass_mₑ": 1.8, "effective_density_of_conduction_states_at_300_K_per_cm3": 5.9e+19, "conduction_bottom_at": "near k = (0.47, 0, −0.51)", "distance_to_the_next_conduction_band_eV": 0.21, "hole_mass_mₑ": 1.3, "hole_masses_by_direction_mₑ": {"at 3° from the normal to the ab plane": 0.68, "along b": 2.5, "at 3° from a": 2.8}, "hole_density_of_states_mass_mₑ": 2.5, "effective_density_of_valence_states_at_300_K_per_cm3": 9.9e+19, "valence_top_at": "near k = (0, 0.34, 0)", "distance_to_the_next_valence_band_eV": 0.0}, "measured": ["Measured on Se (trigonal, P3121): hole mass 1.4 m_e (density-of-states)."], "ground_state": {"method": "r²SCAN+rVV10", "program": "dft", "energy_above_hull_meV_per_atom": 102, "magnetic_order": "none"}, "notes_on_the_results": {"notes": ["The remaining notes are on the crystal's structure and ground state.", "Another structure of this formula, a measured one (COD 9008579) in space group P3_221, lies 102 meV per atom below the crystal."]}, "run_times": {"this_property": ["r²SCAN+rVV10 single point with band energies, 5 runs (10 atoms, 36 k-points): from 11 s (bands at 54 k-points) to 38 s (bands at 320 k-points) on 16 vCPUs (AMD EPYC), summing to 2.0 min.", "r²SCAN+rVV10 single point with band energies, 2 runs (10 atoms, 36 k-points): 13 s (bands at 2 k-points) and 19 s (bands at 16 k-points) on 4 vCPUs (AMD EPYC).", "BoltzTraP2, band interpolation and Boltzmann transport (10 atoms, 5 bands, 561 irreducible k-points): 31 s on 4 vCPUs (AMD EPYC).", "Together these used 36 vCPU-minutes."]}}